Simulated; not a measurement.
{"formula": "VRh3Zn2", "space_group": "P4/mmm", "property": "magnetic moments under pressure", "method": {"name": "r²SCAN, from cells of slightly less and more volume with the shape and atoms relaxed, at 0 K", "program": "dft", "known_error": "In our tests of r²SCAN on three strongly magnetic metals, the net moment's fall with pressure was within 12% of the measured one in two of them, but three times too small in YFe₂, and in 29 crystals whose d ln m/d ln V was 1 or more, another meta-GGA found no magnetic order in half, and typically differed by a factor of two in the rest."}, "notes": ["The remaining notes are on the crystal's structure and ground state.", "r²SCAN can give a metal moments that are too large, or that the real one lacks, and can choose the wrong order."], "caution": "The crystal's structure or ground state is in some doubt; see the notes after the results.", "structure": {"cell": {"a": 3.016, "c": 8.851}, "sites": [["V", "1a", 0, 0, 0], ["Rh", "1d", 0.5, 0.5, 0.5], ["Rh", "2h", 0.5, 0.5, 0.162], ["Zn", "2g", 0, 0, 0.3375]], "relaxed_in": "r²SCAN", "starting_structure": "a calculated one from the Alexandria database"}, "values": {"log_moment_slope_with_log_volume": 2.28, "hydrostatic_bulk_modulus_GPa": 208}, "ground_state": {"method": "r²SCAN", "program": "dft", "energy_above_hull_meV_per_atom": 38, "magnetic_order": "antiferromagnetic", "kind_of_order_is_decided_in_this_method": false}, "notes_on_the_results": {"notes": ["With 2% less and more volume (steps of 0.02 in ln V), and the shape and atoms relaxed, in the same magnetic order, the pressure changes by +4.38 and −3.96 GPa, which is a bulk modulus of 208 GPa. Each 1% of volume changes a by 0.31% and c by 0.37%.", "The integral of the spin density's size, which is 0.14 μB per atom, changes by −4.37% when squeezed and by +4.75% when stretched, so d ln m/d ln V is 2.28.", "The remaining notes are on the crystal's structure and ground state.", "The crystal lies 38 meV per atom above another structure of this formula, one built by analogy with a form of Rh₃Zn₂Si, in space group Cmmm.", "The magnetic order is undecided, since the lowest states are too close to rank with confidence.", "In its magnetic order, a distortion strains the crystal by up to 2.8%, which is averaged out in the structure that is given."]}, "run_times": {"this_property": ["r²SCAN relaxation in a fixed cell, 8 runs (12 atoms, 528 k-points, spin-polarised): from 37 s to 55 s (both of those: 3 steps) on 16 vCPUs (AMD EPYC), summing to 6.0 min."]}}